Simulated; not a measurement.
{"formula": "C12H11Cl2MnN5O", "space_group": "Cc", "property": "electric field gradients and quadrupole couplings", "method": {"name": "r²SCAN+rVV10", "program": "dft", "known_error": "In our tests on 74 crystals, none a known magnet or with a U, 83 quadrupole couplings lay typically 10% from the measured ones, but small ones can be far off, and in four salts with nearly degenerate d orbitals Fe's Mössbauer splittings were mostly 1.6 to 3 times too large."}, "notes": ["The gradients are for atoms at rest. Vzz is the tensor's principal value of largest size. A coupling is the size of eQVzz/h, for the isotope's tabulated quadrupole moment Q (Stone, IAEA, INDC(NDS)-0833, 2021). A site's number counts its element's sites in the structure's order.", "The gradients are those of the magnetic state, whose order, uneven filling of the orbitals or slight distortion can give a site a gradient or an asymmetry that the structure's symmetry forbids. Where it makes a site's atoms differ, the largest is given. An NQR line leaves out the hyperfine field of that order, which would split it.", "Our tests had no ²H, and no ¹⁴N in a molecule. Where water or a CH₃, NH₃ or NH₄ group turns, a measured coupling is an average, and can be far smaller.", "The remaining notes are on the crystal's structure and ground state.", "Without a U, the gap in r²SCAN+rVV10 of a compound with moments on an open d shell can be several times too narrow.", "r²SCAN+rVV10 can choose the wrong magnetic order, or give one to a crystal that really has none."], "caution": "Some of these results are doubtful; see the notes after them.", "structure": {"cell": {"a": 13.983, "b": 7.252, "c": 14.326, "beta": 107.81}, "sites": [["Mn", "4a", 0.0008, 0.1834, 0.0019], ["C", "4a", 0.1063, 0.301, 0.6306], ["C", "4a", 0.1155, 0.2191, 0.7208], ["C", "4a", 0.1351, 0.2549, 0.2149], ["C", "4a", 0.1734, 0.2958, 0.3214], ["C", "4a", 0.1909, 0.3175, 0.6005], ["C", "4a", 0.2053, 0.2308, 0.1574], ["C", "4a", 0.2262, 0.1489, 0.01], ["C", "4a", 0.2837, 0.1679, 0.7504], ["C", "4a", 0.2824, 0.2513, 0.662], ["C", "4a", 0.3078, 0.2706, 0.1937], ["C", "4a", 0.3281, 0.1905, 0.0472], ["C", "4a", 0.3719, 0.2664, 0.6295], ["O", "4a", 0.3647, 0.2971, 0.5422], ["N", "4a", 0.0424, 0.2395, 0.1612], ["N", "4a", 0.1656, 0.1707, 0.0647], ["N", "4a", 0.2023, 0.1521, 0.7794], ["N", "4a", 0.3687, 0.252, 0.1385], ["N", "4a", 0.464, 0.2435, 0.697], ["H", "4a", 0.0345, 0.3505, 0.5845], ["H", "4a", 0.0505, 0.2065, 0.7467], ["H", "4a", 0.1965, 0.4407, 0.3328], ["H", "4a", 0.1175, 0.271, 0.3587], ["H", "4a", 0.1869, 0.381, 0.5309], ["H", "4a", 0.1938, 0.1021, 0.935], ["H", "4a", 0.2394, 0.2115, 0.3561], ["H", "4a", 0.3417, 0.3209, 0.2679], ["H", "4a", 0.3519, 0.1073, 0.7988], ["H", "4a", 0.3766, 0.1758, 0.0012], ["H", "4a", 0.4737, 0.246, 0.7707], ["Cl", "4a", 0.463, 0.4261, 0.9011], ["Cl", "4a", 0.498, 0.0627, 0.4038]], "relaxed_in": "r²SCAN+rVV10", "starting_structure": "a measured one from the Crystallography Open Database"}, "values": {"sites": {"Mn": {"Vzz_1e21_V_per_m2": 2.54, "asymmetry": 0.69, "isotope": "55Mn", "quadrupole_coupling_size_MHz": 20.3, "highest_NQR_line_MHz": 5.65}, "C1": {"Vzz_1e21_V_per_m2": 3.26, "asymmetry": 0.04}, "C2": {"Vzz_1e21_V_per_m2": 3.84, "asymmetry": 0.57}, "C3": {"Vzz_1e21_V_per_m2": 2.78, "asymmetry": 0.54}, "C4": {"Vzz_1e21_V_per_m2": 1.24, "asymmetry": 0.52}, "C5": {"Vzz_1e21_V_per_m2": 4.07, "asymmetry": 0.15}, "C6": {"Vzz_1e21_V_per_m2": 2.22, "asymmetry": 0.88}, "C7": {"Vzz_1e21_V_per_m2": 3.55, "asymmetry": 0.78}, "C8": {"Vzz_1e21_V_per_m2": 3.57, "asymmetry": 0.55}, "C9": {"Vzz_1e21_V_per_m2": 1.86, "asymmetry": 0.96}, "C10": {"Vzz_1e21_V_per_m2": 3.24, "asymmetry": 0.61}, "C11": {"Vzz_1e21_V_per_m2": 3.44, "asymmetry": 0.6}, "C12": {"Vzz_1e21_V_per_m2": 3.23, "asymmetry": 0.75}, "O": {"Vzz_1e21_V_per_m2": -13.0, "asymmetry": 0.54, "isotope": "17O", "quadrupole_coupling_size_MHz": 8.03, "highest_NQR_line_MHz": 2.29}, "N1": {"Vzz_1e21_V_per_m2": -8.93, "asymmetry": 0.66, "isotope": "14N", "quadrupole_coupling_size_MHz": 4.42, "highest_NQR_line_MHz": 4.04}, "N2": {"Vzz_1e21_V_per_m2": -8.14, "asymmetry": 0.33, "isotope": "14N", "quadrupole_coupling_size_MHz": 4.02, "highest_NQR_line_MHz": 3.35}, "N3": {"Vzz_1e21_V_per_m2": -9.89, "asymmetry": 0.32, "isotope": "14N", "quadrupole_coupling_size_MHz": 4.89, "highest_NQR_line_MHz": 4.05}, "N4": {"Vzz_1e21_V_per_m2": -10.9, "asymmetry": 0.49, "isotope": "14N", "quadrupole_coupling_size_MHz": 5.39, "highest_NQR_line_MHz": 4.7}, "N5": {"Vzz_1e21_V_per_m2": -8.41, "asymmetry": 0.74, "isotope": "14N", "quadrupole_coupling_size_MHz": 4.16, "highest_NQR_line_MHz": 3.89}, "H1": {"Vzz_1e21_V_per_m2": 2.92, "asymmetry": 0.04, "isotope": "2H", "quadrupole_coupling_size_MHz": 0.202, "highest_NQR_line_MHz": 0.153}, "H2": {"Vzz_1e21_V_per_m2": 2.73, "asymmetry": 0.05, "isotope": "2H", "quadrupole_coupling_size_MHz": 0.189, "highest_NQR_line_MHz": 0.144}, "H3": {"Vzz_1e21_V_per_m2": 2.72, "asymmetry": 0.04, "isotope": "2H", "quadrupole_coupling_size_MHz": 0.188, "highest_NQR_line_MHz": 0.143}, "H4": {"Vzz_1e21_V_per_m2": 2.73, "asymmetry": 0.08, "isotope": "2H", "quadrupole_coupling_size_MHz": 0.189, "highest_NQR_line_MHz": 0.146}, "H5": {"Vzz_1e21_V_per_m2": 2.82, "asymmetry": 0.02, "isotope": "2H", "quadrupole_coupling_size_MHz": 0.195, "highest_NQR_line_MHz": 0.147}, "H6": {"Vzz_1e21_V_per_m2": 2.63, "asymmetry": 0.07, "isotope": "2H", "quadrupole_coupling_size_MHz": 0.182, "highest_NQR_line_MHz": 0.139}, "H7": {"Vzz_1e21_V_per_m2": 2.76, "asymmetry": 0.04, "isotope": "2H", "quadrupole_coupling_size_MHz": 0.191, "highest_NQR_line_MHz": 0.145}, "H8": {"Vzz_1e21_V_per_m2": 2.7, "asymmetry": 0.08, "isotope": "2H", "quadrupole_coupling_size_MHz": 0.186, "highest_NQR_line_MHz": 0.144}, "H9": {"Vzz_1e21_V_per_m2": 2.63, "asymmetry": 0.1, "isotope": "2H", "quadrupole_coupling_size_MHz": 0.182, "highest_NQR_line_MHz": 0.141}, "H10": {"Vzz_1e21_V_per_m2": 2.69, "asymmetry": 0.09, "isotope": "2H", "quadrupole_coupling_size_MHz": 0.186, "highest_NQR_line_MHz": 0.144}, "H11": {"Vzz_1e21_V_per_m2": 3.1, "asymmetry": 0.24, "isotope": "2H", "quadrupole_coupling_size_MHz": 0.214, "highest_NQR_line_MHz": 0.173}, "Cl1": {"Vzz_1e21_V_per_m2": 7.19, "asymmetry": 0.13, "Vzz_axis": "towards a neighbouring Mn", "isotope": "35Cl", "quadrupole_coupling_size_MHz": 14.2, "highest_NQR_line_MHz": 7.12}, "Cl2": {"Vzz_1e21_V_per_m2": 7.0, "asymmetry": 0.09, "Vzz_axis": "towards a neighbouring Mn", "isotope": "35Cl", "quadrupole_coupling_size_MHz": 13.8, "highest_NQR_line_MHz": 6.93}}}, "ground_state": {"method": "r²SCAN+rVV10", "program": "dft", "energy_above_hull_meV_per_atom": 251, "magnetic_order": "ferromagnetic", "kind_of_order_is_decided_in_this_method": false}, "notes_on_the_results": {"notes": ["By Löwdin's projections, Cl1's p orbital along the axis of Vzz holds 1.81 electrons, and the two across it 1.94 each on average; Cl2's p orbital along the axis of Vzz holds 1.82 electrons, and the two across it 1.93 each on average. These counts move charge from anions to cations, so they compare only between sites with like neighbours, and to about 0.03 electron. In our tests an imbalance of under 0.2 electron followed the gradient poorly.", "Where the asymmetry is near 1, Vzz's sign and axis say little.", "The remaining notes are on the crystal's structure and ground state.", "Its volume ends 6% smaller than in the measured structure from which it began. The calculation leaves out thermal and zero-point expansion.", "The magnetic order is undecided, since the lowest states are too close to rank with confidence. The spins lie 7.3 Å or more apart and hardly couple, so they would be paramagnetic at all but the lowest temperatures.", "The gap depends on the order: in r²SCAN+rVV10 and on the same k-points, another state, with opposed spins and no net moment, has a gap that is 0.09 eV wider."]}, "run_times": {"this_property": ["r²SCAN+rVV10 single point with electric field gradients (64 atoms, 100 k-points, spin-polarised): 3.9 min on 16 vCPUs (Intel Xeon).", "r²SCAN+rVV10 single point (64 atoms, 100 k-points, spin-polarised): 6.8 min on 16 vCPUs (Intel Xeon).", "Together these used 2.9 vCPU-hours."]}}